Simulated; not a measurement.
{"formula": "Cs4Mn3InCl12", "space_group": "Im-3m", "property": "refractive index and optical absorption", "method": {"name": "r²SCAN+U+rVV10 by independent particles, moved to HSE06's gap, without excitons, local fields, phonons or spin–orbit coupling", "program": "dft", "known_error": "We have no test on magnets, and in our tests on 54 other crystals with direct gaps over 1.2 eV, it missed the refractive index measured below the gap by 3% on average."}, "notes": ["Spin–orbit coupling, which is left out, may change the gap and this spectrum.", "HSE06 can hold up moments and open a false gap in a compound that is really a metal, as many with one d electron or a mixed valence are.", "The onsets share the error of HSE06's gap. We have no test on such magnets, and in our tests on 44 magnetic insulators of 3d metals HSE06 missed the measured gap by 0.7 eV on average.", "The remaining notes are on the crystal's structure and ground state.", "In our tests on five chlorides and bromides, the gap in r²SCAN with a U was up to 1.5 eV too narrow.", "r²SCAN+U+rVV10 can choose the wrong magnetic order, or give one to a crystal that really has none."], "caution": "Some of these results are doubtful; see the notes after them.", "values": {"refractive_index_at_long_wavelengths": 1.91, "electronic_permittivity": 3.64, "refractive_index_at_589_nm": 1.95, "abbe_number": null, "onset_of_direct_absorption_at_1_per_μm_eV": 1.27, "onset_above_band_gap_eV": 0.33, "onset_of_direct_absorption_at_10_per_μm_eV": 3.24, "direct_absorption_at_589_nm_per_μm": 0, "efficiency_of_an_ideal_solar_cell_0.5_μm_thick_by_direct_absorption_percent": 6.3}, "structure": {"cell": {"a": 10.322}, "sites": [["Cs", "8c", 0.25, 0.25, 0.25], ["Mn", "6b", 0, 0.5, 0.5], ["In", "2a", 0, 0, 0], ["Cl", "12d", 0.25, 0, 0.5], ["Cl", "12e", 0.2607, 0, 0]], "relaxed_in": "r²SCAN+U+rVV10 (U = 1.7 eV on Mn)", "starting_structure": "a calculated one from the Alexandria database"}, "ground_state": {"method": "r²SCAN+U+rVV10", "program": "dft", "energy_above_hull_meV_per_atom": 38, "magnetic_order": "antiferromagnetic"}, "notes_on_the_results": {"notes": ["Every transition is moved up by 0.51 eV, which makes the least direct gap 0.97 eV, as in HSE06. The band gap in HSE06 is 0.94 eV, and without phonons nothing is absorbed between the two. The calculated cell, of 40 atoms, is nearly 8 copies of a smaller one, whose bands it folds together, so the least direct gap here may be an indirect gap of that smaller cell.", "The transition across r²SCAN+U+rVV10's least direct gap is forbidden or nearly so: its Kane energy 2|p|²/m is under 0.01 eV. The first transition at that point whose mean Kane energy is 1 eV or more lies 2.10 eV higher.", "Up to 8 eV, the mean ε₂, smoothed by 0.1 eV, has peaks of 0.57 at 1.4 eV, 2.8 at 3.4 eV, 2.8 at 6.5 eV and 2.1 at 7.3 eV.", "The index rises by 0.1027 from 656 to 486 nm, for an Abbe number of 9.3, which doesn't count, since the crystal absorbs at or near those wavelengths.", "Sunlight (AM1.5G) offers 51.5 mA/cm² above the band gap of 0.94 eV, of which a film 500 nm thick on a mirror, with no reflection at its front, absorbs 11.3. With only the radiative loss of a perfect absorber with that gap, a film's efficiency would be 6.3%. That is as uncertain as the absorption near the edge.", "The shift exceeds the gap that it corrects, so the strength of the absorption near the edge is uncertain. Where that absorption is strong, the index is uncertain too, even at long wavelengths. In a magnet one shift for all transitions is crude, and those within an ion's own shell, which colour many such crystals, are missing."]}, "run_times": {"this_property": ["HSE06 single point, 2 runs (40 atoms, 2×2×2 k-mesh, spin-polarised): 23 to 55 s each on 32 vCPUs.", "PBEsol+U single point, 2 runs (40 atoms, 4 k-points, spin-polarised): 8 to 22 s each on 4 vCPUs.", "PBEsol+U search for the lowest filling of the orbitals (40 atoms, 4 k-points, spin-polarised, light settings): 43 s on 4 vCPUs (Intel Xeon).", "r²SCAN+U+rVV10 single point with independent-particle optics (40 atoms, 108 k-points, 403 bands, k·p interpolation between the k-points, spin-polarised): 4.4 min on 16 vCPUs (Intel Xeon).", "r²SCAN+U+rVV10 single point with independent-particle optics (40 atoms, 108 k-points, 1 k-point for the optics, 81 empty bands, spin-polarised): 80 s on 16 vCPUs (Intel Xeon).", "Together these used 2.3 vCPU-hours."]}}